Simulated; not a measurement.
{"formula": "VS2", "space_group": "P6_3/mmc", "property": "one free layer's structure and bands, and the energy to peel it off the crystal", "method": {"name": "r²SCAN+rVV10, with HSE06 for the gap that is marked so", "program": "dft", "known_error": "Layers with moments or a Hubbard U are all but untested against measurement, and in our tests of r²SCAN+rVV10 on others its exfoliation energies lay within the wide scatter of measurements for three crystals and 35% under the one measurement for a fourth, the gaps of 11 monolayers were on average a fifth narrower than tunnelling spectra give on a substrate (which itself narrows them), and the ionisation energies of three dichalcogenides were within 0.15 eV of the usual values on a substrate, so that with the narrow gaps their affinities came out 0.4 to 0.6 eV too large, while wide-gap BN's ionisation energy was 1.5 eV too small. Those tests were all without HSE06."}, "notes": ["The layer's values leave out spin–orbit coupling.", "The free layer keeps the order of spins that it has within the crystal, though the crystal as a whole is antiferromagnetic, and no other was tried.", "The shortest contact between the crystal's layers is S–S.", "The layer was relaxed with about 14 Å of vacuum between its images, keeping its symmetry, and wasn't tested for distortions or unstable vibrations. Its cell is converged to about 0.3% by its stress, with any steps made between relaxations in fixed cells.", "The space group and the ground state are the bulk crystal's, as are the sizes of the errors in the later notes, though their warnings about the method hold for the layer too.", "The remaining notes are on the crystal's structure and ground state.", "r²SCAN+rVV10 can choose the wrong magnetic order, or give one to a crystal that really has none."], "caution": "Some of these results are doubtful; see the notes after them.", "values": {"exfoliation_energy_meV_per_Å2": 21.7, "exfoliation_energy_meV_per_atom": 63, "layer_band_gap_eV": 0.48, "layer_gap_is_direct": false, "layer_least_direct_gap_within_one_spin_eV": 0.78, "layer_valence_top_at": "Γ", "layer_conduction_bottom_at": "a point 0.8 of the way from Γ to M", "layer_band_gap_hse06_eV": 0.9, "layer_ionisation_energy_eV": 6.3, "layer_electron_affinity_eV": 5.82, "layer_magnetic_order": "ferromagnetic", "layer_net_moment_μB_per_formula_unit": 1.0, "layer_thickness_between_outermost_nuclei_Å": 2.96, "layer_strain_when_freed_percent": 0.0, "layer_spacing_in_the_crystal_Å": 6.04, "shortest_contact_between_layers_Å": 3.58}, "structure": {"free_layer": {"layer_group_in_its_standard_setting": "p-6m2", "cell": {"a": 3.177, "b": 3.177, "gamma": 120.0}, "columns": ["element", "x", "y", "height_Å", "moment_within_its_sphere_μB"], "atoms": [["V", 0.0, 0.0, 0.0, 0.92], ["S", 0.6667, 0.3333, -1.481, -0.07], ["S", 0.6667, 0.3333, 1.481, -0.07]], "relaxed_in": "r²SCAN+rVV10"}, "bulk_crystal": {"cell": {"a": 3.177, "c": 12.077}, "sites": [["V", "2b", 0, 0, 0.25], ["S", "4f", "1/3", "2/3", 0.1275]], "relaxed_in": "r²SCAN+rVV10", "starting_structure": "a guess, made by putting other elements into a known structure and scaling its cell"}}, "ground_state": {"method": "r²SCAN+rVV10", "program": "dft", "energy_above_hull_meV_per_atom": 14, "magnetic_order": "antiferromagnetic"}, "notes_on_the_results": {"notes": ["The edges of the layer's gap belong to opposite spins.", "Where the edges lie is less sure than the gap, since other valleys may come close.", "In HSE06, by the DFT code, at the same positions and without spin–orbit coupling, the layer's gap is 0.90 eV. The crystal's gap in HSE06 is 0.64 eV.", "The remaining notes are on the crystal's structure and ground state.", "Calculated moments can open a gap as narrow as this crystal's in one that is really a metal, as r²SCAN's do in TaSe₂, though a real gap may also be wider."]}, "run_times": {"this_property": ["r²SCAN+rVV10 single point, 5 runs (6 atoms, 1,734 k-points, spin-polarised): 7 to 37 s each on 16 vCPUs, summing to 1.9 min.", "r²SCAN+rVV10 single point, 2 runs (3 atoms, spin-polarised, cell with vacuum): 8 s (100 k-points) and 11 s (289 k-points) on 4 vCPUs (Intel Xeon).", "r²SCAN+rVV10 relaxation in a fixed cell, 2 runs (3 atoms, 289 k-points, spin-polarised, cell with vacuum, 3 steps): 13 to 15 s each on 4 vCPUs (Intel Xeon).", "r²SCAN+rVV10 single point with band energies, 2 runs (3 atoms, 100 k-points, spin-polarised, cell with vacuum): 27 s (bands at 31 k-points) and 34 s (bands at 117 k-points) on 4 vCPUs (Intel Xeon).", "HSE06 single point with band energies, 4 runs (98 k-points, spin-polarised): from 13 s (3 atoms, bands at 4 k-points, cell with vacuum) to 21 s (6 atoms, bands at 3 k-points) on 16 vCPUs (AMD EPYC), summing to 72 s.", "PBEsol+U single point, 5 runs (spin-polarised): from 7 s (3 atoms, 25 k-points, cell with vacuum) to 16 s (6 atoms, 50 k-points) on 4 vCPUs (Intel Xeon), summing to 54 s.", "HSE06 single point (3 atoms, 98 k-points, spin-polarised, cell with vacuum): 11 s on 16 vCPUs (AMD EPYC).", "PBEsol+U search for the lowest filling of the orbitals (6 atoms, 50 k-points, spin-polarised, light settings): 13 s on 4 vCPUs (Intel Xeon).", "Together these used 65 vCPU-minutes."]}}